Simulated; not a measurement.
{"formula": "BiMn2InO6", "space_group": "R3", "property": "magnetic ground state among collinear orders", "method": {"name": "r²SCAN+U (U = 1.7 eV on Mn)", "program": "dft", "known_error": "On oxides and halides with a U in our tests, it told rightly whether a magnet has a net moment or is an antiferromagnet in 158 of 184, missed measured ordered moments by 0.3 μB on average, and gave an order to 10 of 11 that really have none. Its competing phases and elements may have used any of our builds. Put on one zero, their energies agreed within 0.13 meV per atom in nine of ten, but about one magnetic run in fifty ended in another state."}, "notes": ["The moments are spins alone, and a site's is that within a sphere whose radius is about 0.4 of its atom's shortest bond.", "A label such as Mn1 counts that element's sites, in the structure's order.", "The values with spin–orbit coupling rest on a further run, with no atom moved and the spins started along c. All the others leave it out.", "In our tests on oxides of divalent Mn or Ni, the gap in r²SCAN with a U was mostly too narrow, by up to 1.8 eV."], "caution": "Some of these results are doubtful; see the notes after them.", "structure": {"cell": {"a": 5.419, "c": 14.036}, "sites": [["Bi", "3a", 0, 0, 0], ["Mn", "3a", 0, 0, 0.2195], ["Mn", "3a", 0, 0, 0.7268], ["In", "3a", 0, 0, 0.512], ["O", "9b", 0.0605, 0.6931, 0.7964], ["O", "9b", 0.0883, 0.3343, 0.2911]], "relaxed_in": "r²SCAN+U (U = 1.7 eV on Mn)", "starting_structure": "a calculated one from the Alexandria database"}, "values": {"magnetic_order": "ferromagnetic", "kind_of_order_is_decided_in_this_method": true, "net_moment_μB_per_formula_unit": 8.0, "magnetisation_T": 0.78, "site_moments_μB": {"Mn1": 3.0, "Mn2": 4.01}, "with_spin_orbit": {"sizes_of_spin_moments_μB": {"Mn": {"from": 3.0, "to": 4.01}}, "net_spin_moment_μB_per_formula_unit": 8.0}, "without_it_on_the_same_k_points": {"sizes_of_spin_moments_μB": {"Mn": {"from": 3.0, "to": 4.01}}, "net_spin_moment_μB_per_formula_unit": 8.0}, "list_of_orders": [{"order": "parallel spins", "energy_meV_per_magnetic_atom": 0}, {"order": "spins opposed in 1/6 of the Mn1–Mn2 pairs at 3.85 Å and 1/6 at 3.97 Å", "energy_meV_per_magnetic_atom": 23}, {"order": "spins opposed in all of the Mn1–Mn2 pairs at 3.85 Å and none at 3.97 Å", "energy_meV_per_magnetic_atom": 37}, {"order": "spins opposed in 1/3 of the Mn1–Mn2 pairs at 3.85 Å and 1/3 at 3.97 Å", "energy_meV_per_magnetic_atom": 51}, {"order": "spins opposed in all of the Mn1–Mn2 pairs at 3.85 Å and all at 3.97 Å", "energy_meV_per_magnetic_atom": 150}]}, "ground_state": {"method": "r²SCAN+U", "program": "dft", "energy_above_hull_meV_per_atom": 68}, "notes_on_the_results": {"notes": ["By their coarse meshes of k-points, the list's energies can be several meV off.", "The pairs that O bridges at over 140° are Mn–O–Mn at 3.85 Å (140°) and 3.97 Å (154°).", "This is the lowest state found from nine collinear starts. The list's distances and energies, per Mn, are from rougher runs with fewer k-points, on the structure relaxed from parallel spins. An order that turns over less often, as with two layers up and two down, or unevenly, as with one spin in four, lies closer to parallel spins, at +23 meV per Mn in the rougher runs, but isn't counted as the best other state. At least one more order whose period is longer than the shortest in its direction lies closer too, and isn't counted either. The list leaves out further states, from +56 up."]}}